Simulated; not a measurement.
{"formula": "GaAlSe3", "space_group": "Cc", "property": "Raman spectrum", "method": {"name": "harmonic modes at Γ, from force constants by displacements in r²SCAN+rVV10, and Born charges and Raman tensors by perturbation theory in r²SCAN, with Placzek's formula for a powder's areas at 532 nm and 300 K, off resonance", "program": "The DFT code, with our own scripts for the modes, their symmetries and their areas", "known_error": "In our tests on 40 insulators, half of 110 measured Raman lines were met within 1.4%, and nine in ten within 7%; the line of largest area was the one that is measured strongest in 8 of 10 crystals (whose spectra we took from memory), and no efficiency was set against a measured one."}, "notes": ["Strongest means of largest area. Widths aren't calculated, and a narrow line may stand taller.", "Only a few kinds of bond are examined in naming a mode's motion, so it may also stretch others.", "Stability away from Γ wasn't calculated.", "The remaining notes are on the crystal's structure and ground state.", "The gap in r²SCAN+rVV10 is typically 20 to 30% too narrow, by our tests."], "caution": "Some of these results are doubtful; see the notes after them.", "structure": {"cell": {"a": 6.671, "b": 11.716, "c": 6.65, "beta": 108.49}, "sites": [["Ga", "4a", 0, 0.2474, 0], ["Al", "4a", 0.0306, 0.4149, 0.5039], ["Se", "4a", 0.3705, 0.0779, 0.6206], ["Se", "4a", 0.3886, 0.2572, 0.1124], ["Se", "4a", 0.3965, 0.4163, 0.6419]], "relaxed_in": "r²SCAN+rVV10", "starting_structure": "a calculated one, made by putting other elements into a structure from the Materials Project or the Crystallography Open Database and relaxing it with the learned potential PET-OMat"}, "values": {"lines_allowed_by_symmetry": 27, "strongest_line_cm-1": 158, "strongest_line_percent_of_area": 34, "strongest_line_efficiency_1e-9_per_cm_per_sr": 2000, "total_efficiency_1e-9_per_cm_per_sr": 5900, "lines": [{"frequency_cm-1": 59, "symmetry": "A″", "area_percent_of_strongest": 5, "kinetic_energy_and_motion": "Se 72%, Ga 23%"}, {"frequency_cm-1": 60, "symmetry": "A′", "area_percent_of_strongest": 26, "kinetic_energy_and_motion": "Se 74%, Ga 21%"}, {"frequency_cm-1": 72, "symmetry": "A″", "area_percent_of_strongest": 7, "kinetic_energy_and_motion": "Se 88%"}, {"frequency_cm-1": 82, "symmetry": "A′", "area_percent_of_strongest": 24, "kinetic_energy_and_motion": "Se 72%, Ga 27%"}, {"frequency_cm-1": 96, "symmetry": "A′", "area_percent_of_strongest": 3, "kinetic_energy_and_motion": "Se 67%, Ga 24%"}, {"frequency_cm-1": 98, "symmetry": "A″", "area_percent_of_strongest": 10, "kinetic_energy_and_motion": "Se 68%, Ga 28%"}, {"frequency_cm-1": 107, "symmetry": "A″", "area_percent_of_strongest": 6, "kinetic_energy_and_motion": "Se 81%, Ga 16%"}, {"frequency_cm-1": 114, "symmetry": "A′", "area_percent_of_strongest": 36, "kinetic_energy_and_motion": "Se 82%"}, {"frequency_cm-1": 128, "symmetry": "A″", "area_percent_of_strongest": 9, "kinetic_energy_and_motion": "Se 68%, Ga 21%"}, {"frequency_cm-1": 133, "symmetry": "A′", "area_percent_of_strongest": 30, "kinetic_energy_and_motion": "Se 73%"}, {"frequency_cm-1": 134, "symmetry": "A″", "area_percent_of_strongest": 1, "kinetic_energy_and_motion": "Se 74%, Ga 17%"}, {"frequency_cm-1": 158, "symmetry": "A′", "area_percent_of_strongest": 100, "kinetic_energy_and_motion": "Se 92%"}, {"frequency_cm-1": 194, "symmetry": "A″", "area_percent_of_strongest": 1, "kinetic_energy_and_motion": "Se 96%; stretches Ga–Se"}, {"frequency_cm-1": 201, "symmetry": "A′", "area_percent_of_strongest": 8, "kinetic_energy_and_motion": "Se 96%"}, {"frequency_cm-1": 201, "symmetry": "A″", "area_percent_of_strongest": "<1", "kinetic_energy_and_motion": "Se 83%, Ga 17%"}, {"frequency_cm-1": 217, "symmetry": "A′", "area_percent_of_strongest": 2, "kinetic_energy_and_motion": "Se 57%, Ga 43%; stretches Ga–Se"}, {"frequency_cm-1": 222, "symmetry": "A″", "area_percent_of_strongest": "<1", "kinetic_energy_and_motion": "Se 54%, Ga 46%; stretches Ga–Se"}, {"frequency_cm-1": 229, "symmetry": "A″", "area_percent_of_strongest": 1, "kinetic_energy_and_motion": "Se 54%, Ga 45%; stretches Ga–Se"}, {"frequency_cm-1": 234, "symmetry": "A′", "area_percent_of_strongest": 3, "kinetic_energy_and_motion": "Ga 54%, Se 45%; stretches Ga–Se"}, {"frequency_cm-1": 273, "symmetry": "A″", "area_percent_of_strongest": 3, "kinetic_energy_and_motion": "Ga 55%, Se 44%; stretches Ga–Se"}, {"frequency_cm-1": 278, "symmetry": "A′", "area_percent_of_strongest": 10, "kinetic_energy_and_motion": "Ga 57%, Se 43%; stretches Ga–Se"}, {"frequency_cm-1": 307, "symmetry": "A′", "area_percent_of_strongest": "<1", "kinetic_energy_and_motion": "Al 74%, Se 26%; stretches Al–Se"}, {"frequency_cm-1": 327, "symmetry": "A″", "area_percent_of_strongest": "<1", "kinetic_energy_and_motion": "Al 81%, Se 17%; stretches Al–Se"}, {"frequency_cm-1": 328, "symmetry": "A′", "area_percent_of_strongest": 1, "kinetic_energy_and_motion": "Al 82%, Se 16%; stretches Al–Se"}, {"frequency_cm-1": 344, "symmetry": "A″", "area_percent_of_strongest": "<1", "kinetic_energy_and_motion": "Al 87%; stretches Al–Se"}, {"frequency_cm-1": 404, "symmetry": "A″", "area_percent_of_strongest": 1, "kinetic_energy_and_motion": "Al 82%, Se 17%; stretches Al–Se"}, {"frequency_cm-1": 407, "symmetry": "A′", "area_percent_of_strongest": 6, "kinetic_energy_and_motion": "Al 83%, Se 16%; stretches Al–Se"}], "optical_modes_by_where_symmetry_allows_them": {"Raman and infrared": "13A′ + 14A″"}, "mean_electronic_permittivity": 6.29}, "ground_state": {"method": "r²SCAN+rVV10", "program": "dft", "energy_above_hull_meV_per_atom": 5, "magnetic_order": "none"}, "notes_on_the_results": {"notes": ["In the vibration at 158 cm⁻¹, with the largest move of an atom taken as 0.1 Å, the first-order changes of length include +0.03 to +0.04 Å for Al–Se (2.32 to 2.43 Å long, and changing most at 2.43) and +0.02 to +0.05 Å for Ga–Se (2.34 to 2.46 Å long, and changing most at 2.46).", "For the three strongest lines, the sites with at least 15% of the kinetic energy are: Se3 (45%) and Se1 (39%) in the A′ line at 158 cm⁻¹; Se2 (68%) in the A′ line at 114 cm⁻¹; Se1 (49%) and Se2 (18%) in the A′ line at 133 cm⁻¹. An element's sites are numbered in the structure's order.", "With a least direct gap of only 2.01 eV in r²SCAN+rVV10, the Raman strengths are rough, and in our test a gap of 1.2 eV gave ZnO the wrong strongest line. They grow fast as a gap narrows, so any error in the gap shows in them, and a laser of 2.33 eV that is near the real gap, or above it, gives other strengths, by resonance.", "Polar modes are given at their transverse frequencies, with only the Raman area that is scattered within about 15 cm⁻¹ of those. Their longitudinal and oblique waves scatter at other frequencies, up to 429 cm⁻¹, and are left out of the lines, the total and the shares."]}, "run_times": {"this_property": ["r²SCAN+rVV10 finite-difference Γ-point phonons with their ground state (10 atoms, 4×4×4 k-mesh): 1.7 min on 16 vCPUs (AMD EPYC).", "r²SCAN DFPT permittivity and Born charges with their ground state (10 atoms, 4×4×4 k-mesh, further k-points of its own for the field's response): 48 s on 16 vCPUs (AMD EPYC).", "r²SCAN DFPT Raman tensors and χ⁽²⁾ with their ground state (10 atoms, 4×4×4 k-mesh, 6×6×6 k-mesh for the density and further k-points of its own for the field's response): 6.7 min on 16 vCPUs (AMD EPYC).", "Together these used 2.4 vCPU-hours."]}}